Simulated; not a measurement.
{"title": "Infrared bands before and after a step. Condensation, on hydroxylated α-Al₂O₃(0001), with 15.3 bridging OH per nm²: first HfCl₄ binds at O–H and loses Cl as HCl; then H₂O replaces the grafted group's Cl with OH, releasing HCl (three times); and in this step the grafted group loses OH as H₂O to another O–H", "sort": "condensation", "process": "Steps of this sort occur in a film's cross-linking during atomic layer deposition. These molecules and this surface are one of many combinations that were calculated for comparison, and need not be a working process.", "equation": "O–H* + O–Hf(OH)₃* → (O)₂Hf(OH)₂* + H₂O", "notation": "A star marks what is bound to the surface. The atoms before a grafted atom count the surface's hydrogens that its ligands have taken, and it may be bonded to more.", "surface": "hydroxylated α-Al₂O₃(0001), with 15.3 bridging OH per nm², carrying the product of O–H* + HfCl₄ → O–HfCl₃* + HCl, and then of O–HfCl₃* + H₂O → O–HfCl₂(OH)* + HCl, and then of O–HfCl₂(OH)* + H₂O → O–HfCl(OH)₂* + HCl, and then of O–HfCl(OH)₂* + H₂O → O–Hf(OH)₃* + HCl. Its Hf atom is bonded to one O and two OH of the face's own", "molecules": ["HfCl₄, hafnium tetrachloride", "H₂O, water"], "series": [{"series": "on several surfaces: first HfCl₄ binds at X–H and loses Cl as HCl; then H₂O replaces the grafted group's Cl with OH, releasing HCl (three times); and in this step the grafted group loses OH as H₂O to another X–H", "what_changes": "the surface", "here": "hydroxylated α-Al₂O₃(0001), with 15.3 bridging OH per nm²"}, {"series": "on hydroxylated α-Al₂O₃(0001), with 15.3 bridging OH per nm²: first MCl₄ binds at O–H and loses Cl as HCl; then H₂O replaces the grafted group's Cl with OH, releasing HCl (three times); and in this step the grafted group loses OH as H₂O to another O–H", "what_changes": "the central atom M", "here": "Hf"}], "method": {"structures": "The slab was cut from the bulk crystal, with 4 Al–O₃–Al layers, of which the lowest is held. Each outer Al was replaced by three H. Its back is bare and relaxed. The cell has r²SCAN+rVV10's own lattice constants. A learned potential (or in a few steps a rule) proposed the step's product, and r²SCAN+rVV10 in our DFT code relaxed it and the surface before the step. Lower forms may exist. The periodic cell is 12.58 by 12.58 Å at 120°, with about 10 Å of vacuum along z. For this record each method relaxed all but the 35 held atoms again, in that same cell, by our quasi-Newton optimiser on VASP's forces, to 0.015 eV/Å unless a doubt says otherwise.", "dft": "Plane-wave PAW DFT in VASP 6.6.1, with a cutoff of 520 eV, the Γ point alone, Gaussian smearing of 0.01 eV, a dipole correction, and no spin unless a note says so. A value is r²SCAN+rVV10's unless it names another method.", "vibrations": "Each method's force constants are from central differences of its forces, at ±0.03 Å, or ±0.015 Å for an H on C, N, O, F or another H. Only the atoms whose positions are listed move: the added and the reacting groups, some other groups whose bond to H the step stretches, shortens or turns, and some of the atoms that hold them. The others are held in place, and atoms that a translation of the slab relates share their constants.", "bands": "A band gathers nearby modes with one assignment, and gives their summed intensity and their mean wavenumber, weighted by the intensities of r²SCAN+rVV10's modes. Another method's modes, and those with every moving H replaced by D, are matched by overlap, and left out where that is poor. Modes under 300 cm⁻¹ aren't given, nor the slab's own, nor most that are dark because like groups move out of phase. A band's coupling is the kinetic energy that the held neighbours would have as free masses, as a share of its own. It's stated from 4%, where the band is less sure, and the band is left out from 8%, or from 30% for a ligand's own motion. Some that are given still lie among the slab's own phonons, and would mix with them.", "assignments": "Our code makes the assignments, by each bond's share of the potential energy and the bends' kinetic energies. Shares are rough for bends, and for bonds in a ring or a bridge, so a name with a share under half is unsure too. “On” lists a group's bonded neighbours, and a dash says nothing of a bond's order. Symmetric and antisymmetric compare a bridge's bonds to like atoms, and otherwise the like bonds of the atom that is named first. A skeletal bend changes the directions of the named atom's bonds to heavy atoms. Its share is scaled down above 1100 cm⁻¹, where such motion is mostly recoil. A group is called hydrogen-bonded if its H points towards a C, N, O or F within 2.2 Å, and weakly so within 2.6 Å. Those limits are 2.3 and 2.9 Å for a heavier chalcogen or halogen, and 1.8 and 2.05 Å for a hydride. A force constant is the Cartesian one between the bond's two atoms, along the bond, and not a valence one.", "intensities": "An intensity is the usual double-harmonic one, per mole of cells, for only the named directions of the field. The normal one is from the slope of the whole cell's dipole, so it includes the slab's screening, and is that for a field in the vacuum. That slope is found from the forces in fields of ±0.1 V/Å in PBEsol, and otherwise from the displacements. The in-plane one sums both directions, from PBEsol's Born charges by perturbation theory, with no dipole correction. These are rough on so few k-points, and what their sum misses zero by is taken off the slab's own heavy atoms. ", "anharmonicity": "“With anharmonicity” is an estimate for stretches of H, which takes each bond as a Morse oscillator whose exponent is from DFT's forces at ±0.06 Å, with one exponent for all of a carbon's H. It's rough for hydrogen-bonded groups."}, "known_errors": ["Against 27 measured bands of groups on oxides and nitrides, mostly as powders or films, r²SCAN+rVV10's wavenumbers (with anharmonicity for stretches of H, and otherwise harmonic) are a median 1.5% off, or 27 cm⁻¹, with 11 too high. 25 are within 6%, and the worst is 9% off. Of 24 differences of 20 cm⁻¹ or more between like bands, 19 have the right sign, and their median error is 60%. 2 more measured bands couldn't be matched with a calculated one. 1 hadn't finished, and couldn't turn the verdict. That missed our marks, which were a median of 2.5%, nine in ten within 6%, four signs in five, and differences to 50%.", "Intensities weren't checked on surfaces. In 21 measured bands of 8 small gases, r²SCAN+rVV10's are a median 18% off, and lie between 0.7 and 1.6 times the measured ones, which are themselves unsure by 10 to 20%.", "The former's intensities of over 10 km/mol changed by a median of under 1% (at most 87%).", "The former's intensities of over 10 km/mol changed by a median 3% (at most 25%).", "Wavenumbers are unscaled, and are for this one structure at rest, with its periodic images moving in phase. Overtones, Fermi resonances, line widths, temperature, other conformers and sites, and coupling to groups that are held are all left out."], "before_the_step": {"moving_atoms": "Al₄HfH₇O₈", "modes_given": "25 of 60", "bands": [{"assignment": "O–H stretch of OH on Hf", "at": "O152 O155 O158", "modes": 3, "harmonic_per_cm": {"r²SCAN+rVV10": 3852, "rev-vdW-DF2": 3730, "PBEsol": 3756}, "range_per_cm": [3843, 3866], "by_field_per_cm": {"normal": 3858, "in_plane": 3849}, "with_anharmonicity_per_cm": 3666, "harmonic_with_D_per_cm": 2805, "bond_Å": {"r²SCAN+rVV10": 0.959, "rev-vdW-DF2": 0.969, "PBEsol": 0.969}, "force_constant_eV_per_Å2": 51.3}, {"assignment": "O–H stretch of hydrogen-bonded OH on two Al", "at": "O113", "modes": 1, "harmonic_per_cm": {"r²SCAN+rVV10": 3676, "rev-vdW-DF2": 3532, "PBEsol": 3464}, "with_anharmonicity_per_cm": 3470, "harmonic_with_D_per_cm": 2678, "bond_Å": {"r²SCAN+rVV10": 0.967, "rev-vdW-DF2": 0.979, "PBEsol": 0.984}, "force_constant_eV_per_Å2": 46.7, "hydrogen_bond": "2.03 Å from H to O"}, {"assignment": "O–H stretch of hydrogen-bonded OH on two Al", "at": "O133", "modes": 1, "harmonic_per_cm": {"r²SCAN+rVV10": 3586, "rev-vdW-DF2": 3430, "PBEsol": 3312}, "with_anharmonicity_per_cm": 3365, "harmonic_with_D_per_cm": 2613, "bond_Å": {"r²SCAN+rVV10": 0.971, "rev-vdW-DF2": 0.984, "PBEsol": 0.992}, "force_constant_eV_per_Å2": 44.6, "hydrogen_bond": "1.92 Å from H to O"}, {"assignment": "O–H stretch of hydrogen-bonded OH on two Al and Hf", "at": "O114 O128", "modes": 2, "harmonic_per_cm": {"r²SCAN+rVV10": 3442, "rev-vdW-DF2": 3274, "PBEsol": 3236}, "range_per_cm": [3440, 3448], "with_anharmonicity_per_cm": 3221, "harmonic_with_D_per_cm": 2506, "bond_Å": {"r²SCAN+rVV10": 0.982, "rev-vdW-DF2": 0.995, "PBEsol": 0.999}, "force_constant_eV_per_Å2": 40.2, "hydrogen_bond": "2.03 Å from H to O"}, {"assignment": "bend of OH on two Al and Hf", "at": "O114 O128", "modes": 2, "harmonic_per_cm": {"r²SCAN+rVV10": 1081, "rev-vdW-DF2": 1075, "PBEsol": 1069}, "range_per_cm": [1066, 1091], "harmonic_with_D_per_cm": 810}, {"assignment": "bend of OH on two Al", "at": "O113 O133", "modes": 2, "harmonic_per_cm": {"r²SCAN+rVV10": 986, "rev-vdW-DF2": 970, "PBEsol": 993}, "range_per_cm": [974, 1001], "harmonic_with_D_per_cm": 743}, {"assignment": "bend of OH on two Al and Hf", "at": "O114 O128", "coupling_percent": 4, "modes": 2, "harmonic_per_cm": {"r²SCAN+rVV10": 866, "rev-vdW-DF2": 837, "PBEsol": 822}, "range_per_cm": [860, 869], "by_field_per_cm": {"normal": 860, "in_plane": 866}, "harmonic_with_D_per_cm": 686}, {"assignment": "Al–O stretch of O on two Al and Hf", "at": "O121", "share_percent": 50, "mixed_with": "Hf–O stretch of O on two Al and Hf (36%)", "modes": 1, "harmonic_per_cm": {"r²SCAN+rVV10": 785, "rev-vdW-DF2": 762, "PBEsol": 768}, "bond_Å": {"r²SCAN+rVV10": 1.801, "rev-vdW-DF2": 1.811, "PBEsol": 1.809}, "force_constant_eV_per_Å2": 10.0}, {"assignment": "Al–O stretch of OH on two Al", "at": "O113 O133", "share_percent": 68, "mixed_with": "bend of OH on two Al (16%)", "coupling_percent": 8, "modes": 2, "harmonic_per_cm": {"r²SCAN+rVV10": 701, "rev-vdW-DF2": 689, "PBEsol": 703}, "harmonic_with_D_per_cm": 672, "bond_Å": {"r²SCAN+rVV10": 1.806, "rev-vdW-DF2": 1.817, "PBEsol": 1.815}, "force_constant_eV_per_Å2": 11.4}, {"assignment": "Al–O stretch of OH on two Al and Hf", "at": "O114", "share_percent": 67, "coupling_percent": 5, "modes": 1, "harmonic_per_cm": {"r²SCAN+rVV10": 658, "rev-vdW-DF2": 643, "PBEsol": 635}, "bond_Å": {"r²SCAN+rVV10": 1.847, "rev-vdW-DF2": 1.857, "PBEsol": 1.855}, "force_constant_eV_per_Å2": 8.1}, {"assignment": "symmetric Al–O stretch of OH on two Al and Hf", "at": "O128", "share_percent": 49, "mixed_with": "symmetric Hf–O stretch of OH on Hf (22%)", "coupling_percent": 4, "modes": 1, "harmonic_per_cm": {"r²SCAN+rVV10": 618, "rev-vdW-DF2": 606, "PBEsol": 610}, "harmonic_with_D_per_cm": 596, "normal_intensity_km_per_mol": {"r²SCAN+rVV10": 0.0, "rev-vdW-DF2": 0.4, "PBEsol": 1.5}, "bond_Å": {"r²SCAN+rVV10": 1.88, "rev-vdW-DF2": 1.89, "PBEsol": 1.89}, "force_constant_eV_per_Å2": 6.2}, {"assignment": "Hf–O stretch of OH on Hf", "at": "O152 O158", "share_percent": 29, "mixed_with": "motion of the slab's own bonds (16%)", "coupling_percent": 7, "modes": 3, "harmonic_per_cm": {"r²SCAN+rVV10": 592, "rev-vdW-DF2": 581, "PBEsol": 578}, "range_per_cm": [563, 602], "by_field_per_cm": {"normal": 585, "in_plane": 597}, "harmonic_with_D_per_cm": 553, "bond_Å": {"r²SCAN+rVV10": 1.998, "rev-vdW-DF2": 2.009, "PBEsol": 2.0}, "force_constant_eV_per_Å2": 16.1}, {"assignment": "antisymmetric Hf–O stretch of OH on Hf", "at": "O152 O158", "share_percent": 41, "mixed_with": "bend of OH on Hf (25%)", "modes": 1, "harmonic_per_cm": {"r²SCAN+rVV10": 580, "rev-vdW-DF2": 578, "PBEsol": 583}, "normal_intensity_km_per_mol": {"r²SCAN+rVV10": 0.3, "rev-vdW-DF2": 14, "PBEsol": 24}, "bond_Å": {"r²SCAN+rVV10": 1.995, "rev-vdW-DF2": 2.005, "PBEsol": 1.993}, "force_constant_eV_per_Å2": 15.8}, {"assignment": "antisymmetric Hf–O stretch of OH on Hf", "at": "O155", "coupling_percent": 5, "modes": 1, "harmonic_per_cm": {"r²SCAN+rVV10": 540, "rev-vdW-DF2": 522, "PBEsol": 527}, "harmonic_with_D_per_cm": 537, "bond_Å": {"r²SCAN+rVV10": 2.02, "rev-vdW-DF2": 2.034, "PBEsol": 2.027}, "force_constant_eV_per_Å2": 14.1}, {"assignment": "bend of OH on Hf", "at": "O152 O158", "share_percent": 46, "coupling_percent": 13, "modes": 1, "harmonic_per_cm": {"r²SCAN+rVV10": 481, "rev-vdW-DF2": 467}}, {"assignment": "torsion of OH on Hf", "at": "O155", "coupling_percent": 26, "modes": 1, "harmonic_per_cm": {"r²SCAN+rVV10": 330, "rev-vdW-DF2": 327, "PBEsol": 332}, "harmonic_with_D_per_cm": 256}], "strongest_left_out_for_their_coupling": ["bend of OH on two Al", "Al–O stretch of OH on two Al", "skeletal bend at Al on six O", "Al–O stretch of OH on two Al and Hf", "symmetric Hf–O stretch of OH on two Al and Hf", "Al–O stretch of O on two Al and Hf"]}, "after_the_step": {"moving_atoms": "Al₄HfH₅O₇", "modes_given": "16 of 51", "bands": [{"assignment": "O–H stretch of OH on Hf", "at": "O152", "modes": 1, "harmonic_per_cm": {"r²SCAN+rVV10": 3855, "rev-vdW-DF2": 3732, "PBEsol": 3762}, "with_anharmonicity_per_cm": 3669, "harmonic_with_D_per_cm": 2807, "bond_Å": {"r²SCAN+rVV10": 0.959, "rev-vdW-DF2": 0.969, "PBEsol": 0.969}, "force_constant_eV_per_Å2": 51.4}, {"assignment": "O–H stretch of OH on two Al", "at": "O113", "modes": 1, "harmonic_per_cm": {"r²SCAN+rVV10": 3796, "rev-vdW-DF2": 3663, "PBEsol": 3673}, "with_anharmonicity_per_cm": 3609, "harmonic_with_D_per_cm": 2762, "bond_Å": {"r²SCAN+rVV10": 0.962, "rev-vdW-DF2": 0.973, "PBEsol": 0.973}, "force_constant_eV_per_Å2": 49.0}, {"assignment": "O–H stretch of hydrogen-bonded OH on Hf", "at": "O158", "modes": 1, "harmonic_per_cm": {"r²SCAN+rVV10": 3734, "rev-vdW-DF2": 3597, "PBEsol": 3530}, "with_anharmonicity_per_cm": 3540, "harmonic_with_D_per_cm": 2718, "bond_Å": {"r²SCAN+rVV10": 0.966, "rev-vdW-DF2": 0.977, "PBEsol": 0.982}, "force_constant_eV_per_Å2": 47.7, "hydrogen_bond": "2.16 Å from H to O"}, {"assignment": "O–H stretch of hydrogen-bonded OH on two Al", "at": "O133", "modes": 1, "harmonic_per_cm": {"r²SCAN+rVV10": 3523, "rev-vdW-DF2": 3359, "PBEsol": 3313}, "with_anharmonicity_per_cm": 3307, "harmonic_with_D_per_cm": 2565, "normal_intensity_km_per_mol": {"r²SCAN+rVV10": 0.0, "rev-vdW-DF2": 0.0, "PBEsol": 0.1}, "bond_Å": {"r²SCAN+rVV10": 0.976, "rev-vdW-DF2": 0.989, "PBEsol": 0.994}, "force_constant_eV_per_Å2": 42.4, "hydrogen_bond": "1.99 Å from H to O"}, {"assignment": "O–H stretch of hydrogen-bonded OH on two Al and Hf", "at": "O128", "modes": 1, "harmonic_per_cm": {"r²SCAN+rVV10": 3480, "rev-vdW-DF2": 3317, "PBEsol": 3295}, "with_anharmonicity_per_cm": 3262, "harmonic_with_D_per_cm": 2533, "normal_intensity_km_per_mol": {"r²SCAN+rVV10": 1.1, "rev-vdW-DF2": 1.3, "PBEsol": 1.4}, "bond_Å": {"r²SCAN+rVV10": 0.98, "rev-vdW-DF2": 0.993, "PBEsol": 0.996}, "force_constant_eV_per_Å2": 41.1, "hydrogen_bond": "2.07 Å from H to O"}, {"assignment": "bend of OH on two Al and Hf", "at": "O128", "modes": 1, "harmonic_per_cm": {"r²SCAN+rVV10": 1051, "rev-vdW-DF2": 1042, "PBEsol": 1033}, "harmonic_with_D_per_cm": 788}, {"assignment": "bend of OH on two Al", "at": "O133", "modes": 1, "harmonic_per_cm": {"r²SCAN+rVV10": 1002, "rev-vdW-DF2": 994, "PBEsol": 1005}, "harmonic_with_D_per_cm": 734}, {"assignment": "bend of OH on two Al", "at": "O133", "modes": 1, "harmonic_per_cm": {"r²SCAN+rVV10": 942, "rev-vdW-DF2": 924, "PBEsol": 912}, "harmonic_with_D_per_cm": 710, "normal_intensity_km_per_mol": {"r²SCAN+rVV10": 1.3, "rev-vdW-DF2": 0.0, "PBEsol": 1.0}}, {"assignment": "bend of OH on two Al", "at": "O113", "coupling_percent": 5, "modes": 1, "harmonic_per_cm": {"r²SCAN+rVV10": 901, "rev-vdW-DF2": 881, "PBEsol": 881}, "harmonic_with_D_per_cm": 693}, {"assignment": "bend of OH on two Al and Hf", "at": "O128", "share_percent": 66, "modes": 1, "harmonic_per_cm": {"r²SCAN+rVV10": 882, "rev-vdW-DF2": 860, "PBEsol": 849}}, {"assignment": "symmetric Hf–O stretch of O on two Al and Hf", "at": "O114 O121", "share_percent": 34, "mixed_with": "Al–O stretch of O on two Al and Hf (21%); skeletal bend at Al on six O (19%)", "modes": 1, "harmonic_per_cm": {"r²SCAN+rVV10": 861, "rev-vdW-DF2": 836, "PBEsol": 834}, "harmonic_with_D_per_cm": 873, "bond_Å": {"r²SCAN+rVV10": 1.958, "rev-vdW-DF2": 1.967, "PBEsol": 1.961}, "force_constant_eV_per_Å2": 18.9}, {"assignment": "antisymmetric Hf–O stretch of O on two Al and Hf", "at": "O121", "share_percent": 51, "mixed_with": "Al–O stretch of O on two Al and Hf (42%)", "coupling_percent": 4, "modes": 1, "harmonic_per_cm": {"r²SCAN+rVV10": 750, "rev-vdW-DF2": 726, "PBEsol": 727}, "harmonic_with_D_per_cm": 749, "bond_Å": {"r²SCAN+rVV10": 1.968, "rev-vdW-DF2": 1.977, "PBEsol": 1.972}, "force_constant_eV_per_Å2": 18.0}, {"assignment": "Al–O stretch of OH on two Al and Hf", "at": "O128", "share_percent": 54, "mixed_with": "Al–O stretch of OH on two Al (28%)", "coupling_percent": 6, "modes": 1, "harmonic_per_cm": {"r²SCAN+rVV10": 657, "rev-vdW-DF2": 643, "PBEsol": 642}, "normal_intensity_km_per_mol": {"r²SCAN+rVV10": 0.8, "rev-vdW-DF2": 0.1, "PBEsol": 15}, "bond_Å": {"r²SCAN+rVV10": 1.839, "rev-vdW-DF2": 1.847, "PBEsol": 1.846}, "force_constant_eV_per_Å2": 8.8}, {"assignment": "Hf–O stretch of OH on Hf", "at": "O158", "share_percent": 66, "modes": 1, "harmonic_per_cm": {"r²SCAN+rVV10": 620, "rev-vdW-DF2": 605, "PBEsol": 616}, "harmonic_with_D_per_cm": 608, "bond_Å": {"r²SCAN+rVV10": 1.967, "rev-vdW-DF2": 1.977, "PBEsol": 1.964}, "force_constant_eV_per_Å2": 19.2}, {"assignment": "symmetric Hf–O stretch of OH on Hf", "at": "O152", "share_percent": 44, "mixed_with": "bend of OH on Hf (21%); antisymmetric Al–O stretch of OH on two Al (17%)", "coupling_percent": 4, "modes": 1, "harmonic_per_cm": {"r²SCAN+rVV10": 615, "rev-vdW-DF2": 600}, "bond_Å": {"r²SCAN+rVV10": 1.997, "rev-vdW-DF2": 2.009, "PBEsol": 1.994}, "force_constant_eV_per_Å2": 17.5}, {"assignment": "bend of OH on Hf", "at": "O152", "modes": 1, "harmonic_per_cm": {"r²SCAN+rVV10": 459, "rev-vdW-DF2": 454, "PBEsol": 429}, "harmonic_with_D_per_cm": 342}], "strongest_left_out_for_their_coupling": ["Al–O stretch of OH on two Al", "symmetric Al–O stretch of O on two Al and Hf", "skeletal bend at Al on six O", "Al–O stretch of OH on two Al and Hf", "torsion of OH on Hf", "bend of OH on two Al"]}, "difference_spectrum": {"about": "r²SCAN+rVV10's harmonic spectrum of the moving groups alone, after the step less before, for a field along the normal, with Gaussian lines 20 cm⁻¹ wide at half height. These are its largest peaks above 1150 cm⁻¹ that come from the bands given, each as the km/mol of one line of the same height. A band that only shifts makes a loss beside a gain, though one of the two can be too low or too weak to be listed. Gases aren't included. Nor are any groups that were held, whose intensities can change by as much or more, as an adsorbate screens or turns them.", "peaks": [{"per_cm": 3870, "mostly": "O–H stretch of OH on Hf"}, {"per_cm": 3853, "mostly": "O–H stretch of OH on Hf"}, {"per_cm": 3837, "mostly": "O–H stretch of OH on Hf"}, {"per_cm": 3796, "mostly": "O–H stretch of OH on two Al"}, {"per_cm": 3734, "mostly": "O–H stretch of hydrogen-bonded OH on Hf"}, {"per_cm": 3676, "mostly": "O–H stretch of hydrogen-bonded OH on two Al"}, {"per_cm": 3586, "mostly": "O–H stretch of hydrogen-bonded OH on two Al"}, {"per_cm": 3480, "gain": 1.1, "mostly": "O–H stretch of hydrogen-bonded OH on two Al and Hf"}, {"per_cm": 3442, "mostly": "O–H stretch of hydrogen-bonded OH on two Al and Hf"}], "held_groups": "By PBEsol's forces in fields of ±0.1 V/Å, and with each bond as a local mode, the held bonds' stretches' summed normal intensity goes from 106 to 104 km/mol for 16 O–H."}, "run_times": ["r²SCAN+rVV10 relaxation in VASP, after a rough warm-up in PBEsol, 2 runs (157 to 160 atoms): 766 to 1,932 s each on 32 vCPUs (AMD EPYC).", "r²SCAN+rVV10 force constants and dipole derivatives by finite differences in VASP, after a rough warm-up in PBEsol, 16 runs (157 to 160 atoms): 1,458 to 8,289 s each on 32 vCPUs (AMD EPYC, Intel Xeon).", "rev-vdW-DF2 relaxation in VASP, after a rough warm-up in PBEsol, 2 runs (157 to 160 atoms): 984 to 2,225 s each on 16 vCPUs (AMD EPYC).", "rev-vdW-DF2 force constants and dipole derivatives by finite differences in VASP, after a rough warm-up in PBEsol, 13 runs (157 to 160 atoms): 987 to 10,749 s each on 16 vCPUs (AMD EPYC, Intel Xeon).", "PBEsol relaxation in VASP, after a rough warm-up in PBEsol, 2 runs (157 to 160 atoms): 965 to 1,208 s each on 16 vCPUs (AMD EPYC).", "PBEsol force constants and dipole derivatives by finite differences in VASP, after a rough warm-up in PBEsol, 13 runs (157 to 160 atoms): 835 to 5,094 s each on 16 vCPUs (AMD EPYC, Intel Xeon).", "PBEsol Born charges by perturbation theory in VASP, after a rough warm-up in PBEsol, 2 runs (157 to 160 atoms): 8,000 to 16,249 s each on 16 vCPUs (AMD EPYC).", "PBEsol forces in two fields along the normal in VASP, after a rough warm-up in PBEsol, 2 runs (157 to 160 atoms): 549 to 662 s each on 16 vCPUs (AMD EPYC)."]}